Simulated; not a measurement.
{"formula": "Ge", "space_group": "Fd-3m", "property": "Raman spectrum", "method": {"name": "harmonic modes at Γ, from force constants, Born charges and Raman tensors by perturbation theory in r²SCAN, with Placzek's formula for a powder's areas at 532 nm and 300 K, off resonance", "program": "The DFT code, with our own scripts for the modes, their symmetries and their areas", "known_error": "In our tests on 40 insulators, half of 110 measured Raman lines were met within 1.4%, and nine in ten within 7%."}, "caution": "Some of these results are doubtful; see the notes after them.", "structure": {"origin_choice": 2, "cell": {"a": 5.673}, "sites": [["Ge", "8a", 0.125, 0.125, 0.125]], "relaxed_in": "r²SCAN", "starting_structure": "a measured one from the Crystallography Open Database"}, "values": {"lines_allowed_by_symmetry": 1, "strongest_line_cm-1": 297, "strongest_line_percent_of_area": null, "strongest_line_efficiency_1e-9_per_cm_per_sr": null, "total_efficiency_1e-9_per_cm_per_sr": null, "lines": [{"frequency_cm-1": 297, "symmetry": "T2g", "area_percent_of_strongest": null}], "optical_modes_by_where_symmetry_allows_them": {"Raman": "T2g"}, "mean_electronic_permittivity": 17.5}, "measured": ["The measured highest Raman-active phonon that isn't an LO mode is 300 cm⁻¹, at room temperature, by Raman spectroscopy, on intrinsic Ge (Prucnal et al., Materials, 2020).", "A measured frequency includes anharmonicity, which a harmonic one leaves out, and a mode that the measurement doesn't see can lie higher.", "Measured: electronic permittivity 15.6 (single crystal).", "Measured: electronic permittivity 16 (cubic).", "Measured: electronic permittivity 16.4 (single crystal, low-frequency limit of interband (electronic) response)."], "ground_state": {"method": "r²SCAN", "program": "dft", "energy_above_hull_meV_per_atom": 0, "magnetic_order": "none"}, "notes_on_the_results": {"notes": ["In r²SCAN the least direct gap is only 0.37 eV, which is too small for us to rely on a response of third order. So the lines' areas are unsettled, and nothing that rests on them counts as a value.", "By the unsettled areas, the line of largest area, at 297 cm⁻¹ and of symmetry T2g, has an efficiency of 169552 × 10⁻⁹ per cm and steradian.", "With a least direct gap of only 0.37 eV in r²SCAN, the Raman strengths are rough, and in our test a gap of 1.2 eV gave ZnO the wrong strongest line. They grow fast as a gap narrows, so any error in the gap shows in them, and a laser of 2.33 eV that is near the real gap, or above it, gives other strengths, by resonance.", "A separate calculation of its harmonic spectrum, by frozen waves, found no imaginary mode at its own wavevectors.", "The remaining notes are on the crystal's structure and ground state.", "In r²SCAN, a gap as narrow as this crystal's is often half the real one, or less."]}, "run_times": {"this_property": ["r²SCAN DFPT Γ-point phonons, permittivity and Born charges with their ground state (2 atoms, 9×9×9 k-mesh, 12×12×12 k-mesh for the field's response in a reduced basis): 41 s on 4 vCPUs (Intel Xeon).", "r²SCAN DFPT Raman tensors and χ⁽²⁾ with their ground state (2 atoms, 6×6×6 k-mesh, 8×8×8 k-mesh for the field's response in a reduced basis): 51 s on 16 vCPUs (Intel Xeon).", "Together these used 16 vCPU-minutes."]}}